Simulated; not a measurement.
{"formula": "Sc2ZrB6", "space_group": "P6/mmm", "property": "plasma frequency and Fermi velocity", "method": {"name": "r²SCAN", "program": "The DFT code and BoltzTraP2 26.3.1", "known_error": "In our tests on 28 metals, its plasma frequencies missed the measured ones by 13% in the median and were mostly too high, most of all in the magnets Fe and FeSn, at 1.7 and 2.6 times the measured."}, "notes": ["BoltzTraP2 interpolated the bands from 462 irreducible k-points. The sums over the Fermi surface are at 300 K, without spin–orbit coupling. The plasma frequency is Drude's, unscreened. All electrons are taken to have one mean free path λ, which isn't calculated. Correlations that make electrons heavier are left out."], "values": {"plasma_frequency_eV": 4.89, "rms_fermi_velocity_1e5_m_per_s": 6.07, "resistivity_times_mean_free_path_1e-16_ohm_m2": 13.0, "lowest_plasma_frequency_eV": 4.16, "highest_plasma_frequency_eV": 5.21, "resistivity_times_mean_free_path_along_best_axis_1e-16_ohm_m2": 11.2, "resistivity_times_mean_free_path_along_worst_axis_1e-16_ohm_m2": 19.0}, "structure": {"cell": {"a": 5.459, "c": 3.532}, "sites": [["Sc", "2c", "1/3", "2/3", 0], ["Zr", "1a", 0, 0, 0], ["B", "6k", 0.3338, 0, 0.5]], "relaxed_in": "r²SCAN", "starting_structure": "a calculated one from the Alexandria database"}, "ground_state": {"method": "r²SCAN", "program": "dft", "energy_above_hull_meV_per_atom": 2, "magnetic_order": "none"}, "notes_on_the_results": {"notes": ["The plasma frequency is 5.21 eV in the ab plane and 4.16 along c, with a root mean square of 4.89. On their own k-mesh, these sums have 0.25 states per eV and atom at the Fermi level.", "The resistivity times λ is 11.2 × 10⁻¹⁶ Ω m² in the ab plane and 19.0 along c, with a harmonic mean of 13.0."]}, "run_times": {"this_property": ["r²SCAN single point with band energies, 2 runs (9 atoms, 539 k-points): 6 s (bands at 84 k-points) and 7 s (bands at 190 k-points) on 4 vCPUs (AMD EPYC).", "r²SCAN single point with band energies, 3 runs (9 atoms, 539 k-points): from 7 s (bands at 462 k-points) to 8 s (bands at 320 k-points) on 16 vCPUs (AMD EPYC), summing to 22 s.", "BoltzTraP2, band interpolation and Boltzmann transport, 3 runs (9 atoms, 3 bands): from 7 s (190 irreducible k-points) to 8 s (84 irreducible k-points) on 4 vCPUs (AMD EPYC), summing to 22 s.", "Together these used 8.2 vCPU-minutes."]}}